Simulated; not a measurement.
{"formula": "LaFe4P12", "space_group": "Im-3", "property": "vacancy", "of": {"defect": "La vacancy", "charge": 0}, "method": {"name": "r²SCAN supercell, relaxed in a fixed cell", "program": "dft", "known_error": "In 25 pure metals the vacancy's energy was 0.3 eV from the measured one on average and up to 1.1 eV off; no alloy or metallic compound was checked, and of magnetic compounds only two oxides, whose O vacancies were 0.3 and 0.9 eV too high."}, "notes": ["It is in a supercell of 68 atoms that repeats every 11.0 Å.", "In the compound the chemical potential of La is at most its element's, and wherever it is lower, the vacancy costs less by as much."], "caution": "Some of these results are doubtful; see the notes after them.", "structure": {"cell": {"a": 7.804}, "sites": [["La", "2a", 0, 0, 0], ["Fe", "8c", 0.25, 0.25, 0.25], ["P", "24g", 0, 0.1514, 0.3537]], "relaxed_in": "r²SCAN", "starting_structure": "a measured one from the Crystallography Open Database"}, "values": {"formation_energy_with_its_atom_put_in_its_element_eV": 5.52, "the_same_with_no_atom_moved_eV": 5.89, "element_as": "double hcp La (space group P6_3/mmc)", "change_of_net_moment_muB": null}, "ground_state": {"method": "r²SCAN", "program": "dft", "energy_above_hull_meV_per_atom": 0, "magnetic_order": "none"}, "notes_on_the_results": {"notes": ["Relaxing moves the nearest atoms: 12 P by 0.07 Å inwards; 8 Fe by under 0.01 Å.", "A learned potential (PET-OMat) gave DFT its first guess, and found no other low minimum by pushing the atoms around this vacancy.", "It came out with a moment of 5.2 μB, which isn't settled, since r²SCAN gives false moments to some non-magnetic metals.", "The remaining notes are on the crystal's structure and ground state.", "The ground state's Fermi level lies about 1.0 eV below a gap of about 0.4 eV, with 1 hole between them for every 17 atoms."]}, "run_times": {"this_property": ["The learned potential PET-OMat, relaxations of a supercell with a vacancy (67 atoms, 1 defect position): 31 s on 16 vCPUs (Intel Xeon).", "r²SCAN relaxation in a fixed cell, 3 runs (16 k-points): from 13 s (67 atoms, 4 steps) to 22 s (67 atoms, spin-polarised, 4 steps) on 16 vCPUs (AMD EPYC), summing to 49 s.", "r²SCAN single point, 7 runs: from 9 s (17 atoms, 864 k-points) to 82 s (67 atoms, 6×6×6 k-mesh, spin-polarised) on 16 vCPUs (AMD EPYC), summing to 4.6 min.", "r²SCAN single point (17 atoms, 4×4×4 k-mesh): 8 s on 4 vCPUs (AMD EPYC).", "Together these used 95 vCPU-minutes.", "Its runs, timed or not, include those on the perfect crystal, but not any shared ones behind its element's energy."]}}